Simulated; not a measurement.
{"formula": "La2FePtO6", "space_group": "P-1", "property": "Bader charges", "method": {"name": "r²SCAN+U (U = 2.5 eV on Fe), with Bader's analysis of the density", "program": "our DFT code", "known_error": "In our tests on over 100 crystals, our DFT code's and VASP's mean charges of an element differed by 0.01 e in the median, and by about 0.3 e at most, in perchlorates, where our DFT code's match a calculation with all the electrons."}, "notes": ["A Bader charge is not an oxidation state: in a salt it's usually smaller, and in an alloy it also counts how the atoms share the space.", "Our own script averages the atoms' charges, and gives any maximum of the density on a bond between two like atoms of a non-metal or metalloid to those atoms.", "The values leave out spin–orbit coupling.", "The remaining notes are on the crystal's structure and ground state.", "In our tests on oxides, the gap in r²SCAN with a U missed measured ones by 0.5 eV on average, and was about as often too wide as too narrow.", "r²SCAN+U can choose the wrong magnetic order, or give one to a crystal that really has none."], "values": {"mean_charges_e": {"La": 2.15, "Fe": 1.51, "Pt": 1.51, "O": -1.22}, "mean_basin_volumes_Å3": {"La": 17.9, "Fe": 8.6, "Pt": 12.2, "O": 11.8}}, "structure": {"cell": {"a": 5.555, "b": 5.676, "c": 5.589, "alpha": 119.85, "beta": 118, "gamma": 91.24}, "sites": [["La", "2i", 0.246, 0.7603, 0.4983], ["Fe", "1a", 0, 0, 0], ["Pt", "1e", 0.5, 0.5, 0], ["O", "2i", 0.1872, 0.2073, 0.8951], ["O", "2i", 0.2464, 0.3513, 0.5144], ["O", "2i", 0.3238, 0.815, 0.1184]], "relaxed_in": "r²SCAN+U (U = 2.5 eV on Fe)", "starting_structure": "a calculated one from the Alexandria database"}, "ground_state": {"method": "r²SCAN+U", "program": "our DFT code", "energy_above_hull_meV_per_atom": 82, "magnetic_order": "antiferromagnetic"}, "run_times": {"this_property": ["Our DFT code, r²SCAN+U single point with Bader charges (20 atoms, 196 k-points, spin-polarised): 97 s on 16 vCPUs (AMD EPYC)."]}}